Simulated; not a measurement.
{"formula": "MgZnSe2", "space_group": "P-4m2", "property": "quasiparticle band gap", "method": {"name": "G₀W₀ from r²SCAN, without phonons or spin–orbit coupling, but for the values that name the coupling", "program": "dft", "known_error": "In our tests on 44 semiconductors without heavy atoms, none an oxide, G₀W₀ from r²SCAN missed the measured band gap by 0.15 eV on average, and was more often too wide."}, "notes": ["For the gap with spin–orbit coupling, each band edge is moved as the coupling moves it in r²SCAN.", "Excitons absorb light below this gap: by some tens of meV in a covalent semiconductor, by up to several tenths of an eV in an oxide, and by 1 to 4 eV where molecular ions or separate groups, such as NO₂⁻ or VO₄³⁻, hold them.", "The DFT code gives the quasiparticle levels, and our own scripts extrapolate them in plane waves and k-points and interpolate them onto a denser mesh of k-points."], "caution": "The crystal's structure or ground state is in some doubt; see the notes after the results.", "values": {"band_gap_eV": 3.58, "gap_type": "direct", "valence_top_at": "Γ", "conduction_bottom_at": "Γ", "least_direct_gap_eV": 3.58, "numerical_error_eV": 0.07, "quasiparticle_weight_at_valence_top": 0.78, "quasiparticle_weight_at_conduction_bottom": 0.81, "gap_between_the_same_states_in_r²SCAN_eV": 2.48, "gap_between_the_same_states_with_bare_exchange_eV": 8.9, "band_gap_with_spin_orbit_eV": 3.46, "least_direct_gap_with_spin_orbit_eV": 3.46}, "structure": {"cell": {"a": 4.08, "c": 5.817}, "sites": [["Mg", "1a", 0, 0, 0], ["Zn", "1c", 0.5, 0.5, 0.5], ["Se", "2g", 0, 0.5, 0.2629]], "relaxed_in": "r²SCAN+rVV10", "starting_structure": "an ordered model of a disordered alloy, made by putting other elements into a structure from the Materials Project or the Crystallography Open Database and relaxing it with the learned potential PET-OMat"}, "ground_state": {"method": "r²SCAN+rVV10", "program": "dft", "energy_above_hull_meV_per_atom": 30, "band_gap_eV": 2.43, "magnetic_order": "none"}, "notes_on_the_results": {"notes": ["G₀W₀ starts from r²SCAN without rVV10, whose gap on this structure is 2.48 eV.", "On 64 k-points, with the screening and the empty bands cut off at 100 eV, G₀W₀'s gap is an unconverged 3.44 eV. Extrapolating the mesh, from 32 and 64 points, changes that by +0.05 eV. Extrapolating the basis, by runs with harder PAW files and cutoffs of up to 400 eV on a coarser mesh, and by a remainder that is fitted to higher cutoffs in small cells, changes it by +0.09 eV. The numerical error is about ±0.07 eV, mostly from the basis.", "The remaining notes are on the crystal's structure and ground state.", "Another structure of this formula, one from Alexandria in space group Pna2_1, lies 6 meV per atom below the crystal."]}, "run_times": {"this_property": ["G₀W₀@r²SCAN quasiparticle energies with their ground state, 6 runs (4 atoms): from 5 s (4 k-points, 247 bands, 100 eV screening cutoff) to 46 s (4 k-points, 1,790 bands, 400 eV screening cutoff) on 4 vCPUs (Intel Xeon), summing to 1.7 min.", "r²SCAN+rVV10 single point with band energies (4 atoms, 96 k-points, bands at 11 k-points): 6 s on 4 vCPUs (Intel Xeon).", "r²SCAN single point, 2 runs (4 atoms): 5 s (96 k-points) and 6 s (392 k-points) on 4 vCPUs (AMD EPYC).", "r²SCAN single point with band energies, 2 runs (4 atoms, 96 k-points): 4 s (bands at 3 k-points) and 8 s (bands at 78 k-points) on 4 vCPUs (AMD EPYC).", "r²SCAN+SOC single point with band energies (4 atoms, 96 k-points, with a search for the band edges over many further k-points): 7 s on 16 vCPUs (AMD EPYC).", "Together these used 11 vCPU-minutes."]}}